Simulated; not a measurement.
{"series": "Permittivity and gap: anatase TiO₂ with 1 M for Ti and 2 Sb for Ti in 8 formula units, in the lowest arrangement found, stress-free", "what_changes": "M", "about": "These values are gathered from the members' own records, and the series may have further members that aren't given here. A pair of members is compared in the methods that have both. The methods disagree on it if two put it in opposite orders, each by more than any stated margin, and it's otherwise too close to tell if one is within that margin. Signs are counted likewise. A percentage is null where the mean size is within the margin. Agreement between methods doesn't show that they're right.", "quantities": [{"quantity": "1000 over the mean static permittivity", "methods_and_checks": ["DFT in VASP at 0 K, in small ordered cells, from structures that the learned potential PET-MAD proposed. Each functional has its own relaxations. A ferroelectric cell's permittivity is that of one frozen domain. So a dopant or strain that makes it more polar can lower it here, and yet raise it at room temperature, by bringing the Curie point nearer. No such permittivity has a check against measurements. Of the checks against measurements that bear on such cells, r²SCAN+rVV10 passed 1 and missed 3, as the members' records say. It missed the check of changes with doping and alloying. A doped cell is one arrangement in one shape of cell, either of which can decide the sign of a change."], "members": [{"member": "Be", "note": "By formal charges, its ions' shifts give a polarisation in µC/cm² of 15.4 in r²SCAN+rVV10, 15.3 in PBEsol and 15.1 in the LDA.", "r²SCAN+rVV10": 38.2, "PBEsol": 34.2, "LDA": 41.7}, {"member": "Mg", "note": "By formal charges, its ions' shifts give a polarisation in µC/cm² of 1.3 in r²SCAN+rVV10, 1.3 in PBEsol and 1.3 in the LDA.", "r²SCAN+rVV10": 39.6, "PBEsol": 36.5, "LDA": 42.6}, {"member": "Zn", "note": "By formal charges, its ions' shifts give a polarisation in µC/cm² of 1.8 in r²SCAN+rVV10, 1.8 in PBEsol and 1.8 in the LDA.", "r²SCAN+rVV10": 37.8, "PBEsol": 35.1, "LDA": 40.5}], "agreement": {"margin": 0.5, "all methods": {"on_each_member's_sign": {"agree": 3, "disagree": 0}, "on_each_pair's_order": {"agree": 2, "disagree": 1}}, "PBEsol against r²SCAN+rVV10": {"on_each_member's_sign": {"agree": 3, "disagree": 0}, "on_each_pair's_order": {"agree": 2, "disagree": 0, "too_close_to_tell": 1}, "mean_difference": -3.27, "mean_absolute_difference_as_percent_of_the_mean_size": 8.5, "mean_absolute_difference_in_changes_between_members_as_percent_of_their_mean_size": 72.2}, "LDA against r²SCAN+rVV10": {"on_each_member's_sign": {"agree": 3, "disagree": 0}, "on_each_pair's_order": {"agree": 2, "disagree": 0, "too_close_to_tell": 1}, "mean_difference": 3.07, "mean_absolute_difference_as_percent_of_the_mean_size": 8.0, "mean_absolute_difference_in_changes_between_members_as_percent_of_their_mean_size": 44.4}}}, {"quantity": "the permittivity between fields of ±1 MV/cm along the most polarisable axis", "methods_and_checks": ["DFT in VASP at 0 K, in small ordered cells, from structures that the learned potential PET-MAD proposed. Each functional has its own relaxations. Of the checks against measurements that bear on such cells, r²SCAN+rVV10 passed none and missed 1, as the members' records say. A doped cell is one arrangement in one shape of cell, either of which can decide the sign of a change."], "members": [{"member": "Be", "r²SCAN+rVV10": 38.8, "PBEsol": 45.1, "LDA": 33.9}, {"member": "Mg", "r²SCAN+rVV10": 29.4, "PBEsol": 32.1, "LDA": 26.9}, {"member": "Zn", "r²SCAN+rVV10": 30.2, "PBEsol": 32.5, "LDA": 27.5}], "agreement": {"margin": 1.0, "all methods": {"on_each_member's_sign": {"agree": 3, "disagree": 0}, "on_each_pair's_order": {"agree": 2, "disagree": 0, "too_close_to_tell": 1}}, "PBEsol against r²SCAN+rVV10": {"on_each_member's_sign": {"agree": 3, "disagree": 0}, "on_each_pair's_order": {"agree": 2, "disagree": 0, "too_close_to_tell": 1}, "mean_difference": 3.77, "mean_absolute_difference_as_percent_of_the_mean_size": 11.5, "mean_absolute_difference_in_changes_between_members_as_percent_of_their_mean_size": 42.6}, "LDA against r²SCAN+rVV10": {"on_each_member's_sign": {"agree": 3, "disagree": 0}, "on_each_pair's_order": {"agree": 2, "disagree": 0, "too_close_to_tell": 1}, "mean_difference": -3.37, "mean_absolute_difference_as_percent_of_the_mean_size": 10.3, "mean_absolute_difference_in_changes_between_members_as_percent_of_their_mean_size": 25.5}}}, {"quantity": "the gap, in eV", "methods_and_checks": ["DFT in VASP at 0 K, in small ordered cells, from structures that the learned potential PET-MAD proposed. Each functional has its own relaxations, but for the hybrids and any G₀W₀, which are on the r²SCAN+rVV10 structures. Of the checks against measurements that bear on such cells, HSE06 passed 1 and missed none, as the members' records say. A doped cell is one arrangement in one shape of cell, either of which can decide the sign of a change."], "members": [{"member": "Be", "r²SCAN+rVV10": 2.66, "PBEsol": 2.31, "LDA": 2.26, "HSE06": 3.84, "dielectric-dependent hybrid": 4.02}, {"member": "Mg", "r²SCAN+rVV10": 2.77, "PBEsol": 2.38, "LDA": 2.38, "HSE06": 3.97, "dielectric-dependent hybrid": 4.14}, {"member": "Zn", "r²SCAN+rVV10": 2.59, "PBEsol": 2.22, "LDA": 2.18, "HSE06": 3.83, "dielectric-dependent hybrid": 3.91}], "agreement": {"margin": 0.02, "all methods": {"on_each_member's_sign": {"agree": 3, "disagree": 0}, "on_each_pair's_order": {"agree": 2, "disagree": 0, "too_close_to_tell": 1}}, "PBEsol against r²SCAN+rVV10": {"on_each_member's_sign": {"agree": 3, "disagree": 0}, "on_each_pair's_order": {"agree": 3, "disagree": 0}, "mean_difference": -0.37, "mean_absolute_difference_as_percent_of_the_mean_size": 13.8, "mean_absolute_difference_in_changes_between_members_as_percent_of_their_mean_size": 22.2}, "LDA against r²SCAN+rVV10": {"on_each_member's_sign": {"agree": 3, "disagree": 0}, "on_each_pair's_order": {"agree": 3, "disagree": 0}, "mean_difference": -0.4, "mean_absolute_difference_as_percent_of_the_mean_size": 15.0, "mean_absolute_difference_in_changes_between_members_as_percent_of_their_mean_size": 11.1}, "HSE06 against r²SCAN+rVV10": {"on_each_member's_sign": {"agree": 3, "disagree": 0}, "on_each_pair's_order": {"agree": 2, "disagree": 0, "too_close_to_tell": 1}, "mean_difference": 1.21, "mean_absolute_difference_as_percent_of_the_mean_size": 45.1, "mean_absolute_difference_in_changes_between_members_as_percent_of_their_mean_size": 33.3}, "dielectric-dependent hybrid against r²SCAN+rVV10": {"on_each_member's_sign": {"agree": 3, "disagree": 0}, "on_each_pair's_order": {"agree": 3, "disagree": 0}, "mean_difference": 1.35, "mean_absolute_difference_as_percent_of_the_mean_size": 50.5, "mean_absolute_difference_in_changes_between_members_as_percent_of_their_mean_size": 27.8}}}]}